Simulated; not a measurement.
{"formula": "Y5Ga3", "space_group": "C2/m", "property": "a calculation that gave no result", "of": {"calculation": "a search for hops in a learned potential", "settings": {"ion": "Y", "by": "vacancy"}}, "method": {"name": "a search for hops in a learned potential, for the crystal as relaxed in r²SCAN", "program": "UPET 0.3.1, and the DFT code"}, "caution": "The crystal's structure or ground state is in some doubt; see the notes after the results.", "structure": {"cell": {"a": 8.623, "b": 14.749, "c": 6.603, "beta": 91.55}, "sites": [["Y", "4g", 0, 0.1445, 0], ["Y", "4h", 0, 0.1866, 0.5], ["Y", "4i", 0.2691, 0, 0.2824], ["Y", "8j", 0.1288, 0.3787, 0.228], ["Ga", "4i", 0.0886, 0, 0.6834], ["Ga", "8j", 0.1991, 0.2981, 0.7918]], "relaxed_in": "r²SCAN", "starting_structure": "a calculated one from the Materials Cloud three-dimensional crystals database, as copied in the data set Massive Atomic Diversity"}, "ground_state": {"method": "r²SCAN", "program": "dft", "energy_above_hull_meV_per_atom": 16, "magnetic_order": "ferromagnetic", "kind_of_order_is_decided_in_this_method": false}, "notes_on_the_results": {"notes": ["No barrier is given for Y by vacancies, since the lowest path that was found between Y's own sites needs a hop of 3.69 Å, while Ga's lie 3.01 Å from them, so that a cycle of jumps through those, which isn't tried, may be lower. So DFT had no sound path to calculate. The search ran in the learned potential PET-OMat, in a supercell of 48 atoms that repeats every 10.7 Å, with the crystal's lattice held. The vacancy and its saddles were then relaxed again in a cell of 288 atoms (18.4 Å), whose energies are given. The vacancy is lowest at Y4. It is 0.24 eV higher at Y2 and 0.28 eV higher at Y1. A plain vacancy at Y3 isn't stable. Energies are counted from the vacancy's lowest form. The vacancy's lowest hops are one from Y4 to Y4, of 3.69 Å in the ac plane, with its saddle at 0.52 eV; one from Y4 to Y1, of 3.92 Å along ⟨122⟩, at 0.62 eV in the smaller cell; one from Y4 to Y2, of 3.55 Å, at 0.68 eV; one from Y4 to Y1, of 3.59 Å, at 0.74 eV; one from Y4 to Y4, of 3.58 Å along b, at 0.77 eV. A saddle that is given only for the smaller cell couldn't be followed into the larger. Of 14 candidate hops, 10 were followed to a saddle, and 2 of those proved to be several hops in a row. As the potential relaxes them, without DFT, the hops that it followed to a saddle cross the crystal along c at 0.68 eV, which fails a check and may be far off. That figure doesn't count as a value. Every barrier, place, length and energy here, but the perfect crystal's, comes from structures that the learned potential relaxed and DFT didn't. Within one search, any second potential only recalculates the energies, with no atom moved, and its figures aren't given here.", "The remaining notes are on the crystal's structure and ground state.", "Another structure of this formula, a measured one (COD 1528255) in space group P4/ncc, lies 6 meV per atom below the crystal.", "The magnetic order is undecided, since a rougher run with opposed spins, which are slight within the atomic spheres, ended near or below parallel spins and wasn't followed up. DFT often gives a metal weak moments that the real one lacks, so this one's may not be real."]}, "run_times": {"this_calculation": ["The learned potential PET-OMat, relaxations and nudged elastic bands for a vacancy's hops, then single points of the smaller cell in MACE-MPA-0 (47 atoms, at least 10 paths, minima and saddles relaxed again with 287 atoms): 12 min on 16 vCPUs (AMD EPYC)."]}}